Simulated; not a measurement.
{"formula": "BaSr2MnO5", "space_group": "I4/mcm", "property": "band gap", "method": {"name": "HSE06, without phonons or spin–orbit coupling", "program": "dft", "known_error": "In our tests on 44 magnetic insulators of 3d metals, HSE06 missed the measured gap, mostly an edge of absorption, by 0.7 eV on average, and was usually too wide."}, "notes": ["HSE06's band edges were sought on its k-mesh, at points where the ground state's bands lie at or near their edges, and where its own levels pointed to a narrower gap. So a place that symmetry doesn't fix is usually taken from those bands, and is only rough.", "Excitations within a partly filled d shell can absorb light far below this gap.", "Coordinates of k are in the reciprocal axes of the conventional cell.", "The remaining notes are on the crystal's structure and ground state.", "r²SCAN+U can choose the wrong magnetic order, or give one to a crystal that really has none."], "values": {"band_gap_eV": 2.71, "gap_type": "indirect", "valence_top_at": "Γ", "conduction_bottom_at": "near k = (0.33, 0.33, 0)", "least_direct_gap_eV": 2.77, "least_direct_gap_at": "near k = (0.07, 0.07, 0)", "sizes_of_the_largest_moments_within_atomic_spheres_μB": {"Mn": 2.33}}, "structure": {"cell": {"a": 6.938, "c": 11.521}, "sites": [["Ba", "4a", 0, 0, 0.25], ["Sr", "8h", 0.178, 0.678, 0], ["Mn", "4b", 0, 0.5, 0.25], ["O", "4c", 0, 0, 0], ["O", "16l", 0.1324, 0.6324, 0.3544]], "relaxed_in": "r²SCAN+U (U = 1.7 eV on Mn)", "starting_structure": "a calculated one from the Alexandria database"}, "ground_state": {"method": "r²SCAN+U", "program": "dft", "energy_above_hull_meV_per_atom": 75, "band_gap_eV": 1.46, "magnetic_order": "antiferromagnetic"}, "run_times": {"this_property": ["HSE06 single point with band energies (18 atoms, 3×3×3 k-mesh, bands at 7 k-points, spin-polarised): 52 s on 16 vCPUs (AMD EPYC)."]}}